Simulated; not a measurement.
{"formula": "Ba4Bi3O10", "space_group": "I4/mmm", "property": "Bader charges", "method": {"name": "r²SCAN, with Bader's analysis of the density", "program": "our DFT code", "known_error": "In our tests on over 100 crystals, our DFT code's and VASP's mean charges of an element differed by 0.01 e in the median, and by about 0.3 e at most, in perchlorates, where our DFT code's match a calculation with all the electrons."}, "notes": ["Sites are numbered by element in the order of the structure's list, and are given only where an element's atoms differ by 0.05 e or more.", "A Bader charge is not an oxidation state: in a salt it's usually smaller, and in an alloy it also counts how the atoms share the space.", "Our own script averages the atoms' charges, and gives any maximum of the density on a bond between two like atoms of a non-metal or metalloid to those atoms.", "Electrons between the atoms, as in an electride, count as an atom's unless the density has a maximum there.", "The values leave out spin–orbit coupling."], "caution": "The crystal's structure or ground state is in some doubt; see the notes after the results.", "structure": {"cell": {"a": 4.373, "c": 30.909}, "sites": [["Ba", "4e", 0, 0, 0.296], ["Ba", "4e", 0, 0, 0.4306], ["Bi", "2a", 0, 0, 0], ["Bi", "4e", 0, 0, 0.1427], ["O", "4c", 0, 0.5, 0], ["O", "4e", 0, 0, 0.0706], ["O", "4e", 0, 0, 0.2138], ["O", "8g", 0, 0.5, 0.1414]], "relaxed_in": "r²SCAN", "starting_structure": "a calculated one from the Alexandria database"}, "values": {"mean_charges_e": {"Ba": 1.59, "Bi": 2.21, "O": -1.3}, "charges_of_unlike_sites_e": {"Ba1": 1.56, "Ba2": 1.62, "O1": -1.29, "O2": -1.28, "O3": -1.35, "O4": -1.29}, "mean_basin_volumes_Å3": {"Ba": 25.0, "Bi": 14.1, "O": 15.4}}, "ground_state": {"method": "r²SCAN", "program": "our DFT code", "energy_above_hull_meV_per_atom": 22, "magnetic_order": "none"}, "notes_on_the_results": {"notes": ["The remaining notes are on the crystal's structure and ground state.", "Another structure of this formula, one built by analogy with a form of Ba₄Sn₃O₁₀, in space group P-1, lies 22 meV per atom below the crystal.", "By the formula's charges, its Bi has a partly filled s shell, so in the real crystal those ions may split into two valences and open a gap. In our tests BaBiO₃, SrBiO₃ and BiO₂ were metals with one Bi site, but had gaps in lower forms with two."]}, "run_times": {"this_property": ["Our DFT code, r²SCAN single point with Bader charges (17 atoms, 288 k-points): 29 s on 4 vCPUs (AMD EPYC)."]}}